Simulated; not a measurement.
{"formula": "Rb2NpO2Br4", "space_group": "C2/m", "property": "magnetic ground state among collinear orders", "method": {"name": "r²SCAN+U (U = 1 eV on Np)", "program": "dft", "known_error": "Our tests don't give its error for the magnetic order of a compound of Np or Pu, and it can choose the wrong order, or give one to a crystal that really has none."}, "notes": ["The moments are spins alone, and a site's is that within a sphere whose radius is about 0.4 of its atom's shortest bond.", "The values with spin–orbit coupling rest on a further run, with no atom moved and the spins started along c. All the others leave it out. A small change in an actinide's spin doesn't show that the coupling matters little.", "The moments on neptunium are the spins alone, without the orbital moment, which opposes the spin and is usually as large or larger. The real moments on neptunium, and their order, may be quite different, or they may vanish.", "With spin–orbit coupling a gap in r²SCAN+U is usually too narrow, so it needn't be nearer the real one than the gap without."], "caution": "Some of these results are doubtful; see the notes after them.", "structure": {"cell": {"a": 12.138, "b": 7.912, "c": 5.956, "beta": 92.73}, "sites": [["Rb", "4i", 0.3497, 0, 0.244], ["Np", "2a", 0, 0, 0], ["O", "4i", 0.1088, 0, 0.8189], ["Br", "8j", 0.1117, 0.2572, 0.2511]], "relaxed_in": "r²SCAN+U (U = 1 eV on Np)", "starting_structure": "a calculated one, made by putting other elements into a structure from the Materials Project or the Crystallography Open Database and relaxing it with the learned potential PET-OMat"}, "values": {"magnetic_order": "antiferromagnetic", "kind_of_order_is_decided_in_this_method": false, "net_moment_μB_per_formula_unit": 0.0, "site_moments_μB": {"Np": [0.83, -0.83], "O": [0.04, -0.04]}, "with_spin_orbit": {"sizes_of_spin_moments_μB": {"Np": 0.75}}, "without_it_on_the_same_k_points": {"sizes_of_spin_moments_μB": {"Np": 0.83}}, "list_of_orders": [{"order": "the ground state's order (spins opposed in all of the Np–Np pairs at 5.96 Å and half at 7.24 Å)", "energy_meV_per_magnetic_atom": -0.4}, {"order": "spins opposed in none of the Np–Np pairs at 5.96 Å and half at 7.24 Å", "energy_meV_per_magnetic_atom": -0.4}, {"order": "spins opposed in none of the Np–Np pairs at 5.96 Å and all at 7.24 Å", "energy_meV_per_magnetic_atom": -0.1}, {"order": "spins opposed in all of the Np–Np pairs at 5.96 Å and all at 7.24 Å", "energy_meV_per_magnetic_atom": -0.1}, {"order": "parallel spins", "energy_meV_per_magnetic_atom": 0}]}, "ground_state": {"method": "r²SCAN+U", "program": "dft", "energy_above_hull_meV_per_atom": 40}, "notes_on_the_results": {"notes": ["By their coarse meshes of k-points, the list's energies can be several meV off.", "The lowest orders that were compared lie within 1 meV per magnetic atom of each other, so in this method the crystal would order only below about 10 K, if at all, unless other pairs of spins couple more strongly.", "Another structure of this formula, one built by analogy with a form of Cs₂UO₂Br₄, in space group P2_1/c, lies 11 meV per atom below the crystal.", "The magnetic order is undecided, since the lowest states are too close to rank with confidence. One of them has a net moment of 1.0 μB per formula unit, and the values are for another. Spins are opposed in all of the Np–Np pairs at 5.96 Å and in half at 7.24 Å. The spins form alternating (1 1 −1) layers, 4.5 Å apart.", "This is the lowest state found from seven collinear starts. The list's distances and energies, per Np, are from rougher runs with fewer k-points, on the structure relaxed from parallel spins. With the full k-points, and relaxed only where that promised a gain, this state lies 0.4 meV per Np below parallel spins. Relaxing this order promised next to no gain, so its structure is the one to which the parallel start relaxed. The gap depends on the order: in r²SCAN+U and on the same k-points, another state, with a net moment of 1.0 μB per formula unit, has a gap that is 0.09 eV narrower. The list leaves out further states, from 0.0 up.", "The electrons with a U may settle in several states, and this is the lowest that a search found in this cell."]}}